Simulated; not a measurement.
{"formula": "Cs2Np2ZrSe6", "space_group": "C2/m", "property": "Bader charges", "method": {"name": "r²SCAN+rVV10, with Bader's analysis of the density", "program": "our DFT code", "known_error": "In our tests on over 100 crystals, our DFT code's and VASP's mean charges of an element differed by 0.01 e in the median, and by about 0.3 e at most, in perchlorates, where our DFT code's match a calculation with all the electrons."}, "notes": ["A Bader charge is not an oxidation state: in a salt it's usually smaller, and in an alloy it also counts how the atoms share the space.", "Our own script averages the atoms' charges, and gives any maximum of the density on a bond between two like atoms of a non-metal or metalloid to those atoms.", "The values leave out spin–orbit coupling.", "The remaining notes are on the crystal's structure and ground state.", "A partly filled 5f shell has several states in r²SCAN, and a calculation can end in one that is up to 0.1 eV per atom above the lowest, with another gap and another ranking of the magnetic orders.", "The ground state's moments on neptunium are the spins alone, without the orbital moments that spin–orbit coupling brings. The real moments on neptunium, and their order, may be quite different, or they may vanish.", "r²SCAN puts the filled 5f levels of neptunium too high and the empty ones too low, so the real gap may be much wider than r²SCAN's.", "The ground state's two gaps alone don't show whether spin–orbit coupling has inverted the bands.", "With spin–orbit coupling a gap in r²SCAN+rVV10 is usually too narrow, unless the bands are inverted, so it needn't be nearer the real one than the gap without.", "r²SCAN+rVV10 can choose the wrong magnetic order, or give one to a crystal that really has none."], "caution": "The crystal's structure or ground state is in some doubt; see the notes after the results.", "structure": {"cell": {"a": 7.214, "b": 12.397, "c": 8.8, "beta": 106.37}, "sites": [["Cs", "4g", 0, 0.1711, 0], ["Np", "4h", 0, 0.3333, 0.5], ["Zr", "2c", 0, 0, 0.5], ["Se", "4i", 0.2482, 0, 0.3168], ["Se", "8j", 0.2207, 0.1556, 0.6845]], "relaxed_in": "r²SCAN+rVV10", "starting_structure": "a calculated one from the Alexandria database"}, "values": {"mean_charges_e": {"Cs": 0.8, "Np": 1.79, "Zr": 2.05, "Se": -1.21}, "mean_basin_volumes_Å3": {"Cs": 38.4, "Np": 22.1, "Zr": 13.9, "Se": 37.2}}, "ground_state": {"method": "r²SCAN+rVV10", "program": "our DFT code", "energy_above_hull_meV_per_atom": null, "magnetic_order": "ferromagnetic", "kind_of_order_is_decided_in_this_method": false}, "notes_on_the_results": {"notes": ["The basins leave out 5% of the cell, where the density is under 0.001 electrons per bohr³.", "The remaining notes are on the crystal's structure and ground state.", "The magnetic order is undecided, since the lowest states are too close to rank with confidence.", "A run with spin–orbit coupling can settle in several states, so it was started both afresh and from the saved density of a run without the coupling. The start from the density gives the values with the coupling, since it ended 22 meV per Np atom below the fresh start, which had a gap of 0.21 eV. These starts can't rule out a still lower state. Each run that read the density was on our DFT code, and its time includes a repeat of the run that saved it."]}, "run_times": {"this_property": ["Our DFT code, r²SCAN+rVV10 single point with Bader charges (11 atoms, 100 k-points, spin-polarised): 99 s on 16 vCPUs (Intel Xeon)."]}}